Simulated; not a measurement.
{"formula": "K2CeCu2Se4", "space_group": "C2/m", "property": "relaxed structure and formation energy", "method": {"name": "r²SCAN+rVV10", "program": "dft", "known_error": "On compounds with a large volume per atom in our tests, it missed measured formation enthalpies by 0.06 eV per atom and volumes by 1.7% on average. Its competing phases and elements may have used any of our builds. Put on one zero, their energies agreed within 0.13 meV per atom in nine of ten, but about one magnetic run in fifty ended in another state."}, "notes": ["A learned potential took the relaxation's first steps, and DFT finished it. No distortion of lower symmetry was looked for, except any that an order of spins or orbitals brings, so the crystal may be unstable against one.", "The hull is built from a list of measured and predicted phases of these elements, in the same method. Most of those were relaxed by a learned potential and then loosely by DFT, which in a few left the potential's cell as it was.", "In our tests the cohesive energies of 22 transition metals missed by 0.4 eV per atom on average, and a compound carries its elements' errors in proportion.", "A label such as Se1 counts that element's sites, in the structure's order.", "The formation energy is relative to bcc K, fcc Ce, fcc Cu and trigonal Se.", "Our list of phases has no other structure of this formula, so none was compared.", "r²SCAN leaves the 4f electron of trivalent Ce at the Fermi level, which can make an insulator a metal. A partly filled 4f shell has several states in r²SCAN, and a calculation can end in one that is up to 0.1 eV per atom above the lowest.", "r²SCAN+rVV10 puts Cu's and Ag's filled d levels too high, so such a compound's gap is typically 0.6 to 1.1 eV too narrow, and can close."], "caution": "Some of these results are doubtful; see the notes after them.", "values": {"formation_energy_eV_per_atom": -1.273, "energy_above_hull_meV_per_atom": 0, "cohesive_energy_eV_per_atom": 4.08, "band_gap_eV": 0.24, "gap_is_direct": false, "least_direct_gap_eV": 0.3, "density_g_per_cm3": 4.94, "volume_Å3_per_atom": 24.69, "magnetic_order": "none", "dimensions_of_bonding": 3, "is_polar": false, "nearest_neighbours_Å": {"Cu–Se": 2.44, "Ce–Se": 2.85, "K–Se": 3.27}, "neighbours": {"K": "7 Se at 3.27 to 3.45 Å", "Ce": "6 Se (2 at 2.85 and 4 at 2.87 Å) and 4 Cu at 3.40 Å [CeSe₆ octahedron]", "Cu": "4 Se (1 at 2.44, 2 at 2.49 and 1 at 2.50 Å), 2 Cu at 2.86 Å and 2 Ce at 3.40 Å [CuSe₄ tetrahedron]", "Se1": "3 Cu (2 at 2.49 and 1 at 2.50 Å), 1 Ce at 2.85 Å and 3 K (2 at 3.27 and 1 at 3.44 Å)", "Se2": "1 Cu at 2.44 Å, 2 Ce at 2.87 Å and 4 K (2 at 3.34 and 2 at 3.45 Å)"}, "shortest_distances_of_other_pairs_Å": {"K–Cu": 3.63, "K–K": 3.82}, "lowest_mixture_of_other_formulas": [{"formula": "KCeCuSe3", "space_group": "Cmcm", "share_of_atoms": 0.444, "formation_energy_eV_per_atom": -1.465, "structure_is_by_analogy": true}, {"formula": "K3Cu4Se4", "space_group": "Pbam", "share_of_atoms": 0.407, "formation_energy_eV_per_atom": -0.754, "structure_is_by_analogy": true}, {"formula": "KCeSe2", "space_group": "R-3m", "share_of_atoms": 0.148, "formation_energy_eV_per_atom": -2.028, "structure_is_by_analogy": true}], "energy_above_that_mixture_meV_per_atom": -14}, "structure": {"cell": {"a": 14.856, "b": 4.088, "c": 7.779, "beta": 109.84}, "sites": [["K", "4i", 0.1358, 0, 0.5625], ["Ce", "2a", 0, 0, 0], ["Cu", "4i", 0.3192, 0, 0.0117], ["Se", "4i", 0.2025, 0, 0.18], ["Se", "4i", 0.4786, 0, 0.2418]], "relaxed_in": "r²SCAN+rVV10", "before_relaxation": {"source": "a calculated one, made by putting other elements into a structure from the Materials Project or the Crystallography Open Database and relaxing it with the learned potential PET-OMat", "space_group": "C2/m", "cell": {"a": 15.053, "b": 4.151, "c": 7.871, "beta": 109.8}, "sites": [["K", "4i", 0.1362, 0, 0.5663], ["Ce", "2a", 0, 0, 0], ["Cu", "4i", 0.3194, 0, 0.0119], ["Se", "4i", 0.2014, 0, 0.178], ["Se", "4i", 0.4794, 0, 0.2389]]}}, "notes_on_the_results": {"notes": ["With a gap as narrow as this crystal's, r²SCAN+rVV10 can put the wrong valley lowest, as it does in Ge.", "Through its 6 Se, Ce shares edges with 2 Ce and 4 Cu, and corners with 2 Cu. Through its 4 Se, Cu shares edges with 2 Ce and 2 Cu, and corners with 1 Ce and 2 Cu (Cu–Se–Cu 111°). That count leaves out K.", "The relaxed crystal is itself among the listed phases, one from Alexandria.", "No lower state came from starting with parallel or opposed spins.", "The band gap is indirect, from Γ to the zone-boundary point k = (0.5, 0.5, 0). The least direct gap lies at Γ. Here k is in the reciprocal axes of the conventional cell.", "Its Ce comes out tetravalent, with no moment, which is doubtful in a compound without N, O, F or Cl: in our tests Ce was trivalent in all 30 such compounds that had a gap and a measured structure, though most of their formulas ask for that. So the real crystal, if it exists, may have moments on Ce, and then a narrower gap or none, whatever the method's usual error."]}, "run_times": {"relaxation_and_ground_state": ["The learned potential PET-MAD, first guess at the structure, which DFT may not use (9 atoms): 10 s on 4 vCPUs (Intel Xeon).", "r²SCAN+rVV10 single point, 9 runs (9 atoms): from 7 s (60 k-points, light settings) to 25 s (48 k-points, spin-polarised) on 4 vCPUs, summing to 2.0 min.", "r²SCAN+rVV10 single point, 6 runs: from 8 s to 14 s (both of those: 18 atoms, 36 k-points, spin-polarised, light settings) on 16 vCPUs, summing to 58 s.", "r²SCAN+rVV10 relaxation (9 atoms, 80 k-points, 5 steps): 11 s on 16 vCPUs (AMD EPYC).", "r²SCAN+rVV10 single point with band energies (9 atoms, 108 k-points, bands at 179 k-points): 8 s on 16 vCPUs (AMD EPYC).", "r²SCAN+rVV10 single point with band energies (9 atoms, 108 k-points, bands at 28 k-points): 31 s on 4 vCPUs (Intel Xeon).", "Together these used 31 vCPU-minutes."]}}